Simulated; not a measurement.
{"formula": "Cu6SnWS8", "space_group": "F-43m", "property": "lattice thermal conductivity", "of": {"temperature_K": 600}, "method": {"name": "the phonons' Boltzmann equation with three-phonon, four-phonon and isotope scattering, and wave-like tunnelling between branches, on forces from r²SCAN", "program": "The DFT code, phono3py 4.13 and FourPhonon 1.3, with our own scripts for the force constants", "known_error": "In our test of r²SCAN near 300 K on 7 crystals with such strongly damped phonons, it was typically a factor of 1.4 from the measured value, and mostly too low."}, "notes": ["The crystal is taken as perfectly ordered, and any mixing of its elements on one kind of site, as in a solid solution, would usually lower the conductivity, and greatly if their masses differ widely.", "The conductivity is a mean over directions, for the perfect lattice as it is at 0 K, whether or not that survives to this temperature.", "The force constants were fitted to the forces in 54 randomly displaced supercells, with Born charges found by perturbation theory with r²SCAN.", "The strongest bonds set the cubic forces' share, which says little of a loosely held atom.", "The carriers' medians are weighted by the heat that each mode carries, and that of the free path needn't be the product of the other two. These medians follow whichever modes still carry the heat, so more scattering can raise them.", "Branches are counted from the lowest at each wavevector.", "The phonons' mesh has 343 wavevectors, and a listed mode's share of the heat is that of all its equivalent wavevectors together. The modes nearest Γ also stand for the longer waves that the mesh misses, so their shares, and those of the lowest frequencies, depend on the mesh. The four-phonon rates are sampled at random, so the lifetime and share of a mode that is scattered mostly that way can be far off.", "Tunnelling between branches is in the conductivity, and is left out of the shares of the heat and of the medians.", "The grains' walls are taken to scatter every phonon.", "An element's sites are numbered in the order in which the structure lists them.", "Wavevectors q are in the reciprocal axes of the conventional cell.", "The values leave out spin–orbit coupling.", "The remaining notes are on the crystal's structure and ground state.", "r²SCAN puts Cu's and Ag's filled d levels too high, so such a compound's gap is typically 0.6 to 1.1 eV too narrow, and can close."], "caution": "Some of these results are doubtful; see the notes after them.", "values": {"conductivity_W_per_m_K": 3.0, "isotopically_pure_conductivity_W_per_m_K": 3.0, "conductivity_in_100_nm_grains_W_per_m_K": 1.8, "frequency_below_which_heat_is_carried_in_100_nm_grains_cm-1": {"50%": 38, "90%": 75}, "percent_of_heat_by_the_lowest_three_branches_in_100_nm_grains": 85, "lattice_thermal_diffusivity_mm2_per_s": 1.5, "isochoric_heat_capacity_MJ_per_m3_K": 2.05, "heat_carriers": {"median_free_path_nm": 62, "median_speed_km_per_s": 1.9, "median_lifetime_ps": 28, "percent_of_heat_capacity_that_carries_half_the_heat": 0.56}, "frequency_below_which_heat_is_carried_cm-1": {"50%": 34, "90%": 60}, "percent_of_heat_by_frequency_cm-1": {"0 to 20": 16, "20 to 30": 16, "30 to 40": 38, "40 to 50": 11, "50 to 60": 10, "60 to 70": 3, "70 to 80": 2, "over 80": 5}, "percent_of_heat_by_branch": {"1": 36, "2": 34, "3": 22, "4": 1, "5": 0, "6": 1, "7 to 48": 6}, "modes_that_carry_the_most_heat": [{"branch": 3, "at": "q = (1/7, 1/7, 1/7)", "equivalent_wavevectors": 8, "frequency_cm-1": 34, "speed_km_per_s": 4.2, "lifetime_ps": 28, "percent_of_heat": 9.6}, {"branch": 1, "at": "q = (1/7, 1/7, 1/7)", "equivalent_wavevectors": 8, "frequency_cm-1": 16, "speed_km_per_s": 1.9, "lifetime_ps": 110, "percent_of_heat": 7.9}, {"branch": 2, "at": "q = (1/7, 1/7, 1/7)", "equivalent_wavevectors": 8, "frequency_cm-1": 16, "speed_km_per_s": 1.9, "lifetime_ps": 110, "percent_of_heat": 7.9}, {"branch": 1, "at": "q = (2/7, 2/7, 0)", "equivalent_wavevectors": 12, "frequency_cm-1": 23, "speed_km_per_s": 1.8, "lifetime_ps": 82, "percent_of_heat": 6.0}, {"branch": 1, "at": "q = (3/7, 1/7, 1/7)", "equivalent_wavevectors": 24, "frequency_cm-1": 32, "speed_km_per_s": 2.2, "lifetime_ps": 29, "percent_of_heat": 5.7}, {"branch": 3, "at": "q = (2/7, 0, 0)", "equivalent_wavevectors": 6, "frequency_cm-1": 36, "speed_km_per_s": 3.7, "lifetime_ps": 28, "percent_of_heat": 5.2}, {"branch": 2, "at": "q = (2/7, 2/7, 0)", "equivalent_wavevectors": 12, "frequency_cm-1": 31, "speed_km_per_s": 2.3, "lifetime_ps": 39, "percent_of_heat": 4.6}, {"branch": 2, "at": "q = (3/7, 1/7, 1/7)", "equivalent_wavevectors": 24, "frequency_cm-1": 32, "speed_km_per_s": 1.8, "lifetime_ps": 33, "percent_of_heat": 4.6}], "heat_capacity_weighted_anharmonic_linewidth_percent_of_frequency": 6.4, "that_linewidth_without_four_phonon_scattering_percent": 3.5, "cubic_forces_at_classical_thermal_displacements_percent_of_harmonic": 28, "four_phonon_percent_of_heat_carrying_phonons_scattering": 24, "tunnelling_percent_of_conductivity": 7}, "structure": {"cell": {"a": 10.808}, "sites": [["Cu", "24f", 0.2515, 0, 0], ["Sn", "4c", 0.25, 0.25, 0.25], ["W", "4a", 0, 0, 0], ["S", "16e", 0.3803, 0.3803, 0.3803], ["S", "16e", 0.8795, 0.8795, 0.8795]], "relaxed_in": "r²SCAN", "starting_structure": "a calculated one from the Materials Cloud three-dimensional crystals database, as copied in the data set Massive Atomic Diversity"}, "ground_state": {"method": "r²SCAN", "program": "dft", "energy_above_hull_meV_per_atom": 0, "magnetic_order": "none"}, "notes_on_the_results": {"notes": ["The conductivity would be 31% higher without four-phonon scattering, and unchanged in the relaxation-time approximation.", "Our own correction for the longest sound waves, which phono3py's mesh samples poorly, gives 18% of the conductivity.", "Tunnelling isn't calculated again for the mean values without four-phonon scattering, with one isotope of each element and in grains, but is held at 0.21 W/(m K).", "By the fitted force constants, the lowest optical mode at Γ is 57 cm⁻¹, with 77% of its kinetic energy on Cu and 23% on S (11% on S1 and 11% on S2); and the lowest mode of the waves that double the cell, at L, is 38 cm⁻¹, moving the atoms mostly across the wavevector, with 44% of its kinetic energy on Cu, 25% on S (15% on S2) and 23% on W. Under 40 cm⁻¹ the fit can be off by tens of cm⁻¹, and can hide a weak instability.", "At 600 K its phonons are strongly damped. Heat then also shifts their frequencies, which is left out, and can change the value by a third or more.", "A separate calculation of its harmonic spectrum, by frozen waves, found no imaginary mode at its own wavevectors.", "The remaining notes are on the crystal's structure and ground state.", "Learned potentials relaxed some other structures of this formula and put them higher, and DFT didn't calculate them, so one may still be lower."]}, "run_times": {"this_property": ["Drawing of randomly displaced supercells: 1 s on 4 vCPUs (AMD EPYC).", "r²SCAN single point, 58 runs: from 12 s (48 atoms, 9 k-points) to 47 s (80 atoms, 12 k-points) on 16 vCPUs (AMD EPYC), summing to 23 min.", "r²SCAN DFPT permittivity and Born charges with their ground state (16 atoms, 5×5×5 k-mesh, further k-points of its own for the field's response): 37 s on 16 vCPUs (AMD EPYC).", "phono3py and FourPhonon, phonon Boltzmann transport with three-phonon scattering and randomly sampled four-phonon processes, after a fit of force constants to given forces (16 atoms, 343 three-phonon q-points): 46 s on 16 vCPUs (Intel Xeon).", "Together these used 6.6 vCPU-hours."]}}